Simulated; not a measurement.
{"formula": "C30H34O2", "space_group": "P-1", "property": "band gap", "method": {"name": "HSE06, without phonons or spin–orbit coupling, but for the values that name the coupling", "program": "dft", "known_error": "In our tests on crystals of molecules or rare-gas atoms, HSE06's gap was 2 to 4.6 eV narrower than our G₀W₀'s and 3.8 narrower than one measured band gap, though 0.3 above one edge of absorption."}, "notes": ["HSE06's band edges were sought on its k-mesh, at points where the ground state's bands lie at or near their edges, and where its own levels pointed to a narrower gap. So a place that symmetry doesn't fix is usually taken from those bands, and is only rough.", "Coordinates of k are in the reciprocal axes of the conventional cell."], "values": {"band_gap_eV": 4.01, "gap_type": "indirect", "valence_top_at": "zone-boundary point k = (0.5, 0, 0)", "conduction_bottom_at": "near k = (0.11, 0.2, 0.33)", "least_direct_gap_eV": 4.07, "least_direct_gap_at": "Γ", "band_gap_with_spin_orbit_eV": 4.01}, "structure": {"cell": {"a": 8.34, "b": 8.383, "c": 8.751, "alpha": 69.19, "beta": 85.93, "gamma": 76.72}, "sites": [["C", "2i", 0.0018, 0.2034, 0.0767], ["C", "2i", 0.0425, 0.8632, 0.4368], ["C", "2i", 0.083, 0.7189, 0.3675], ["C", "2i", 0.0979, 0.1249, 0.4662], ["C", "2i", 0.1382, 0.9889, 0.403], ["C", "2i", 0.1752, 0.23, 0.0476], ["C", "2i", 0.2028, 0.3666, 0.9082], ["C", "2i", 0.2038, 0.2565, 0.4329], ["C", "2i", 0.2914, 0.9744, 0.3027], ["C", "2i", 0.3106, 0.1204, 0.1497], ["C", "2i", 0.3591, 0.3999, 0.8657], ["C", "2i", 0.387, 0.5417, 0.7116], ["C", "2i", 0.3799, 0.9519, 0.7878], ["C", "2i", 0.4704, 0.1527, 0.1084], ["C", "2i", 0.4903, 0.2921, 0.9688], ["H", "2i", 0.0042, 0.9321, 0.8993], ["H", "2i", 0.0172, 0.271, 0.712], ["H", "2i", 0.0538, 0.7635, 0.8187], ["H", "2i", 0.0751, 0.7134, 0.0303], ["H", "2i", 0.097, 0.5916, 0.4653], ["H", "2i", 0.0983, 0.4497, 0.8298], ["H", "2i", 0.1968, 0.7186, 0.2988], ["H", "2i", 0.1552, 0.3758, 0.3299], ["H", "2i", 0.2107, 0.2947, 0.5386], ["H", "2i", 0.2793, 0.6494, 0.6733], ["H", "2i", 0.2792, 0.8842, 0.827], ["H", "2i", 0.3298, 0.2062, 0.4033], ["H", "2i", 0.342, 0.0819, 0.7964], ["H", "2i", 0.3872, 0.6823, 0.0603], ["H", "2i", 0.4023, 0.9713, 0.6587], ["H", "2i", 0.4155, 0.4895, 0.6122], ["H", "2i", 0.4914, 0.5946, 0.724], ["O", "2i", 0.4012, 0.8429, 0.3542]], "relaxed_in": "r²SCAN+rVV10", "starting_structure": "a measured one from the Crystallography Open Database"}, "ground_state": {"method": "r²SCAN+rVV10", "program": "dft", "energy_above_hull_meV_per_atom": 123, "band_gap_eV": 3.03, "magnetic_order": "none"}, "notes_on_the_results": {"notes": ["Spin–orbit coupling doesn't change the gap in r²SCAN on this structure, and so is taken not to change HSE06's.", "The remaining notes are on the crystal's structure and ground state.", "Its volume ends 8% smaller than in the measured structure from which it began. The calculation leaves out thermal and zero-point expansion."]}, "run_times": {"this_property": ["HSE06 single point with band energies (66 atoms, 12 k-points, bands at 8 k-points): 32 s on 16 vCPUs (AMD EPYC).", "r²SCAN single point, 2 runs (66 atoms): 6 s (18 k-points) and 16 s (80 k-points) on 16 vCPUs (AMD EPYC).", "r²SCAN single point with band energies, 3 runs (66 atoms, 18 k-points): from 11 s (bands at 15 k-points) to 22 s (bands at 106 k-points) on 16 vCPUs (AMD EPYC), summing to 50 s.", "r²SCAN+SOC single point with band energies (66 atoms, 18 k-points, with a search for the band edges over many further k-points): 24 s on 16 vCPUs (AMD EPYC).", "Together these used 34 vCPU-minutes.", "Of these, the runs added for a study of the band edges with spin–orbit coupling (methods run: r²SCAN, r²SCAN+SOC) used 26 vCPU-minutes.", "A calculation may also rest on runs that weren't added for it."]}}